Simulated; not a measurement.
{"formula": "BaTe2O6", "space_group": "Cmcm", "property": "Seebeck coefficient against doping and temperature", "of": {"carriers": "electrons"}, "method": {"name": "Boltzmann equation at a constant relaxation time, on r²SCAN's bands with spin–orbit coupling", "program": "The DFT code and BoltzTraP2 26.3.1", "known_error": "In our only tests with gaps over 1 eV in r²SCAN, on three oxides and TiCoSb, whose gaps reach 2.2 eV, it fell short of all 14 measured coefficients, typically by a third."}, "notes": ["BoltzTraP2 interpolated the bands from 158 k-points that symmetry leaves distinct, and misses further points near the edges by about 1 meV.", "Each mass is that of one parabolic band with as many electrons and the same conductivity or Seebeck coefficient.", "The values without an axis are for grains of all orientations side by side.", "While one sign of carrier conducts, the coefficient depends on how the relaxation time changes with energy, and not on its length. The second set of values has scattering in proportion to the density of states, which in doped crystals missed measurements by more, nearly always falling short, and sometimes had the wrong sign.", "The highest power factor is sought among the dopings of 10¹⁷ to 10²¹ per cm³ that give the coefficient the carriers' own sign, and leave the Fermi level within 0.5 eV of the gap.", "Doping only moves the Fermi level in the static crystal's bands, which is crude at 10²¹ per cm³. Phonon drag and polarons are left out, and whether the crystal can be so doped or so heated isn't calculated.", "The remaining notes are on the crystal's structure and ground state.", "The gap in r²SCAN is typically 20 to 30% too narrow, by our tests."], "values": {"net_doping_per_cm3": [1e+18, 1e+19, 1e+20, 1e+21], "seebeck_coefficient_microvolt_per_K": {"300 K": [-517, -320, -141, -38], "600 K": [-608, -410, -220, -72], "900 K": [-661, -463, -268, -98]}, "seebeck_coefficient_with_scattering_by_density_of_states_microvolt_per_K": {"300 K": [-467, -273, -103, -28], "600 K": [-556, -358, -170, -50], "900 K": [-608, -411, -219, -70]}, "seebeck_coefficient_by_axis_microvolt_per_K": {"a": {"300 K": [-516, -319, -140, -38], "600 K": [-607, -410, -219, -69], "900 K": [-659, -461, -266, -92]}, "b": {"300 K": [-504, -308, -126, -4], "600 K": [-578, -380, -186, -19], "900 K": [-616, -417, -221, -36]}, "c": {"300 K": [-530, -333, -153, -47], "600 K": [-628, -430, -239, -88], "900 K": [-685, -487, -292, -119]}}, "conductivity_over_relaxation_time_1e18_per_ohm_m_s": {"300 K": [0.025, 0.25, 2.5, 22], "600 K": [0.025, 0.25, 2.4, 21], "900 K": [0.023, 0.23, 2.3, 21]}, "conductivity_over_relaxation_time_by_axis_1e18_per_ohm_m_s": {"a": {"300 K": [0.039, 0.39, 3.9, 34], "600 K": [0.038, 0.38, 3.8, 33], "900 K": [0.036, 0.36, 3.6, 32]}, "b": {"300 K": [0.017, 0.17, 1.5, 6.6], "600 K": [0.014, 0.14, 1.3, 6.1], "900 K": [0.011, 0.11, 1.0, 5.5]}, "c": {"300 K": [0.02, 0.2, 2.1, 25], "600 K": [0.022, 0.22, 2.2, 25], "900 K": [0.023, 0.23, 2.3, 25]}}, "fermi_level_above_the_conduction_band_bottom_eV": {"300 K": [-0.09, -0.03, 0.05, 0.27], "600 K": [-0.24, -0.12, 0.02, 0.27], "900 K": [-0.4, -0.22, -0.03, 0.25]}, "conductivity_mass_in_electron_masses": {"300 K": [1.1, 1.1, 1.1, 1.3], "600 K": [1.1, 1.1, 1.2, 1.3], "900 K": [1.2, 1.2, 1.2, 1.4]}, "seebeck_mass_in_electron_masses": {"300 K": [1.2, 1.2, 1.2, 1.3], "600 K": [1.2, 1.2, 1.2, 1.2], "900 K": [1.2, 1.2, 1.2, 1.2]}, "highest_power_factor_over_relaxation_time_1e10_W_per_m_K2_s": {"300 K": 5.0, "600 K": 14, "900 K": 23}, "doping_at_that_power_factor_per_cm3": {"300 K": 1e+20, "600 K": 3e+20, "900 K": 5e+20}, "seebeck_coefficient_at_that_power_factor_microvolt_per_K": {"300 K": -128, "600 K": -136, "900 K": -150}, "gap_of_these_bands_eV": 2.52}, "structure": {"cell": {"a": 5.598, "b": 12.87, "c": 7.363}, "sites": [["Ba", "4c", 0, 0.2796, 0.25], ["Te", "4a", 0, 0, 0], ["Te", "4c", 0, 0.5852, 0.25], ["O", "4c", 0, 0.7272, 0.25], ["O", "4c", 0, 0.953, 0.25], ["O", "16h", 0.2362, 0.1051, 0.0449]], "relaxed_in": "r²SCAN", "starting_structure": "a calculated one from the Materials Project"}, "ground_state": {"method": "r²SCAN", "program": "dft", "energy_above_hull_meV_per_atom": 0, "magnetic_order": "none"}, "notes_on_the_results": {"notes": ["The bands have a gap of 2.52 eV, against a gap of 2.52 eV without spin–orbit coupling.", "Within 0.3 eV of their bottom, the conduction bands have minima at Γ (one valley)."]}, "run_times": {"this_property": ["r²SCAN+SOC single point with band energies, 3 runs (18 atoms, 45 k-points): from 14 s (bands at 9 k-points) to 59 s (bands at 152 k-points) on 16 vCPUs (AMD EPYC), summing to 94 s.", "BoltzTraP2, band interpolation and Boltzmann transport (18 atoms, 10 bands, 158 irreducible k-points): 5 s on 4 vCPUs (AMD EPYC).", "BoltzTraP2, band interpolation and search for valleys (18 atoms, 10 bands, 158 irreducible k-points): 3 s on 4 vCPUs (AMD EPYC).", "Together these used 26 vCPU-minutes."]}}